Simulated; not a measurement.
{"formula": "HoPO4", "space_group": "I4_1/amd", "property": "the optical frequencies, with the atoms that move in each", "method": {"name": "lattice dynamics at Γ, starting from the crystal as relaxed in BEEF-vdW", "program": "VASP 6.6.1", "run_in": "BEEF-vdW", "as_run": ["VASP calculated the vibrations at Γ from displacements in BEEF-vdW, for the relaxed crystal."], "in_general": "The harmonic frequencies at the zone centre of the primitive cell are calculated in the ground state's own method and magnetic order, for a metal or an insulator. They leave out the longitudinal shift, anharmonicity and the rest of the zone, so they can't show that a crystal is stable. Against 15 or more crystals' measurements, r²SCAN's and HSE06's highest frequency was typically 2 or 3% off, more if soft. Our DFT code gives the force constants, or VASP the forces on displaced atoms, from which our own scripts take them. The scripts impose the crystal's symmetry and the acoustic sum rule, and find the modes.", "caveats": ["Our PAW files hold the 4f electrons of Ho in the core, as those of a trivalent ion, so its 4f moments and levels are left out unless a method treats that shell by name."]}, "notes": ["VASP calculated the vibrations at Γ from displacements in BEEF-vdW, for the relaxed crystal."], "values": {"lowest_optical_vibration_at_Γ_in_cm⁻¹": 120, "highest_vibration_at_Γ_without_the_longitudinal_shift_in_cm⁻¹": 1011}, "structure": {"origin_choice": 2, "cell": {"a": 6.956, "c": 6.054}, "sites": [["Ho", "4a", 0, 0.75, 0.125], ["P", "4b", 0, 0.25, 0.375], ["O", "16h", 0, 0.076, 0.2149]], "relaxed_in": "BEEF-vdW", "starting_structure": "a measured one from the Crystallography Open Database"}, "notes_on_the_results": {"notes": ["Optical vibrations at Γ in cm⁻¹, each with the element that has the largest share of its kinetic energy: 120 (100% O), 127 (×2, 82% Ho), 133 (95% Ho), 179 (×2, 77% O), 183 (×2, 47% O), 226 (100% O), 251 (55% O), 277 (×2, 75% O), 293 (67% O), 317 (100% O), 322 (×2, 97% O), 404 (100% O), 470 (100% O), 499 (×2, 73% O), 538 (100% O), 555 (×2, 80% O), 609 (66% O), 632 (70% O), 939 (100% O), 943 (×2, 58% O), 952 (100% O), 973 (×2, 58% O), 1010 (54% O), 1011 (60% O). In a polar crystal these are the transverse frequencies.", "Each element's frequency in cm⁻¹, if one of its atoms moved in every primitive cell, all in step, with the other atoms held, as a root mean square over sites and directions: Ho 143, P 706 and O 570. The root mean square of all the frequencies at Γ, with the three acoustic ones as zero, is 551 cm⁻¹."]}, "run_times": {"this_calculation": ["VASP, BEEF-vdW forces in one displaced cell for Γ phonons, 8 runs (12 atoms, 4×4×4 k-mesh): 69 s to 2.0 min each on 16 vCPUs, summing to 12 min."]}}